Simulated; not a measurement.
{"formula": "Y2O2(CO3)", "space_group": "C2/c", "property": "relaxed structure and formation energy", "method": {"name": "r²SCAN", "program": "dft", "known_error": "On oxides and halides in our tests, it missed measured formation enthalpies by 0.07 eV per atom and volumes by 1% on average. Its competing phases and elements may have used any of our builds. Put on one zero, their energies agreed within 0.13 meV per atom in nine of ten, but about one magnetic run in fifty ended in another state."}, "notes": ["A learned potential took the relaxation's first steps, and DFT finished it. No distortion of lower symmetry was looked for, except any that an order of spins or orbitals brings, so the crystal may be unstable against one.", "The hull is built from a list of measured and predicted phases of these elements, in the same method. Most of those were relaxed by a learned potential and then loosely by DFT, which in a few left the potential's cell as it was.", "In our tests the cohesive energies of 22 transition metals missed by 0.4 eV per atom on average, and a compound carries its elements' errors in proportion.", "A label such as Y1 counts that element's sites, in the structure's order.", "The formation energy is relative to hcp Y (ferromagnetic in r²SCAN, unlike the real metal; the moments lower that metal by about 40 meV per Y atom), graphite and O₂ molecules.", "The gap in r²SCAN is typically 20 to 30% too narrow, by our tests."], "values": {"formation_energy_eV_per_atom": -3.09, "energy_above_hull_meV_per_atom": 0, "cohesive_energy_eV_per_atom": 6.85, "band_gap_eV": 5.03, "gap_is_direct": true, "least_direct_gap_eV": 5.03, "density_g_per_cm3": 4.62, "volume_Å3_per_atom": 12.11, "magnetic_order": "none", "dimensions_of_bonding": 3, "is_polar": false, "nearest_neighbours_Å": {"C–O": 1.27, "Y–O": 2.2}, "neighbours": {"Y1": "8 O (7 at 2.26 to 2.48 and 1 at 2.88 Å) [distorted YO₈ cube]", "Y2": "8 O at 2.20 to 2.77 Å [distorted YO₈ cube]", "Y3": "7 O at 2.25 to 2.44 Å [1 more O at 2.99 Å]", "C1 and C2": "3 O at 1.27 to 1.28 Å", "O1, O5 and O7": "1 C at 1.27 to 1.28 Å and 2 Y at 2.37 to 2.48 Å", "O2 and O6": "1 C at 1.28 Å and 3 Y (2 at 2.37 to 2.41 and 1 at 2.77 to 2.88 Å)", "O3": "4 Y at 2.20 to 2.33 Å", "O4 and O8": "4 Y at 2.28 to 2.34 Å"}, "shortest_distances_of_other_pairs_Å": {"Y–C": 3.03, "Y–Y": 3.58}, "lowest_mixture_of_other_formulas": [{"formula": "Y2(CO3)3", "space_group": "I2_13", "share_of_atoms": 0.583, "formation_energy_eV_per_atom": -2.433, "structure_is_by_analogy": true}, {"formula": "Y2O3", "space_group": "Ia-3", "share_of_atoms": 0.417, "formation_energy_eV_per_atom": -3.871, "structure_is_from": "the Materials Project"}], "energy_above_that_mixture_meV_per_atom": -58}, "structure": {"cell": {"a": 11.554, "b": 6.675, "c": 15.57, "beta": 104.47}, "sites": [["Y", "8f", 0.0525, 0.0901, 0.4078], ["Y", "8f", 0.113, 0.4192, 0.5969], ["Y", "8f", 0.2147, 0.4215, 0.9087], ["C", "4e", 0, 0.7943, 0.25], ["C", "8f", 0.1882, 0.2279, 0.2498], ["O", "4e", 0, 0.9847, 0.25], ["O", "8f", 0.0241, 0.2988, 0.8245], ["O", "8f", 0.0685, 0.4138, 0.4509], ["O", "8f", 0.104, 0.078, 0.5617], ["O", "8f", 0.1131, 0.2797, 0.178], ["O", "8f", 0.1726, 0.2687, 0.3268], ["O", "8f", 0.218, 0.3674, 0.7544], ["O", "8f", 0.2281, 0.0864, 0.9377]], "relaxed_in": "r²SCAN", "before_relaxation": {"source": "a guess, made by putting other elements into another crystal's structure, and relaxing or resizing it with learned potentials", "space_group": "C2/c", "cell": {"a": 11.568, "b": 6.681, "c": 15.583, "beta": 104.45}, "sites": [["Y", "8f", 0.0525, 0.0902, 0.4078], ["Y", "8f", 0.113, 0.4191, 0.597], ["Y", "8f", 0.2149, 0.4214, 0.9087], ["C", "4e", 0, 0.791, 0.25], ["C", "8f", 0.1874, 0.2294, 0.2497], ["O", "4e", 0, 0.981, 0.25], ["O", "8f", 0.0242, 0.3023, 0.8243], ["O", "8f", 0.069, 0.4133, 0.4514], ["O", "8f", 0.1042, 0.0776, 0.5622], ["O", "8f", 0.1129, 0.2804, 0.1778], ["O", "8f", 0.1711, 0.2703, 0.3264], ["O", "8f", 0.2183, 0.3653, 0.754], ["O", "8f", 0.2275, 0.0864, 0.9376]]}}, "notes_on_the_results": {"notes": ["Through their 8 O, Y1 and Y2 each share edges with 8 Y and 1 C, and corners with 2 Y and 2 C. Through its 7 O, Y3 shares edges with 7 Y, and corners with 3 Y and 3 C. Through its 3 O, C1 shares edges with 2 Y, and corners with 4 Y. Through its 3 O, C2 shares an edge with 1 Y, and corners with 5 Y.", "Another structure of this formula, one built by analogy with a form of Dy₂CO₅, in space group Cmcm, lies 32 meV per atom above the crystal.", "The relaxed crystal is itself among the listed phases, one built by analogy with a form of La₂CO₅.", "No moments survive from a start with parallel spins.", "The band gap is direct, at a point near k = (0, 0, 0.33). Here k is in the reciprocal axes of the conventional cell."]}, "run_times": {"relaxation_and_ground_state": ["The learned potential PET-MAD, first guess at the structure, which DFT may not use (48 atoms): 36 s on 4 vCPUs (AMD EPYC).", "r²SCAN single point, 2 runs (48 atoms): 14 s (24 k-points, spin-polarised) and 14 s (72 k-points) on 16 vCPUs (AMD EPYC).", "r²SCAN relaxation (48 atoms, 24 k-points, 5 steps): 14 s on 16 vCPUs (AMD EPYC).", "r²SCAN single point with band energies, 3 runs (48 atoms, 24 k-points): from 14 s (bands at 5 k-points) to 27 s (bands at 45 k-points) on 16 vCPUs, summing to 67 s.", "Together these used 31 vCPU-minutes."]}}